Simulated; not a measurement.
{"formula": "Ca2YScS4", "space_group": "P2/m", "property": "relaxed structure and formation energy", "method": {"name": "r²SCAN", "program": "dft", "known_error": "On compounds other than oxides and halides in our tests, it missed measured formation enthalpies by 0.06 eV per atom and volumes by 1.6% on average. Its competing phases and elements may have used any of our builds. Put on one zero, their energies agreed within 0.13 meV per atom in nine of ten, but about one magnetic run in fifty ended in another state."}, "notes": ["A learned potential took the relaxation's first steps, and DFT finished it. No distortion of lower symmetry was looked for, except any that an order of spins or orbitals brings, so the crystal may be unstable against one.", "The hull is built from a list of measured and predicted phases of these elements, in the same method. Most of those were relaxed by a learned potential and then loosely by DFT, which in a few left the potential's cell as it was.", "In our tests the cohesive energies of 22 transition metals missed by 0.4 eV per atom on average, and a compound carries its elements' errors in proportion.", "The states at the Fermi level are averaged over about 0.1 eV.", "A label such as Ca1 counts that element's sites, in the structure's order.", "Through its 6 S, Ca1 shares edges with 6 Ca, 4 Y and 2 Sc, and corners with 6 Sc. Through its 6 S, Ca2 shares edges with 6 Ca, 2 Y and 4 Sc, and corners with 6 Y. Through its 6 S, Y shares edges with 6 Ca, 2 Y and 4 Sc, and corners with 6 Ca. Through its 6 S, Sc shares edges with 6 Ca, 4 Y and 2 Sc, and corners with 6 Ca.", "Our list of phases has no other structure of this formula, so none was compared."], "values": {"formation_energy_eV_per_atom": -2.287, "energy_above_hull_meV_per_atom": 42, "cohesive_energy_eV_per_atom": 5.3, "band_gap_eV": 0.0, "states_at_fermi_level_per_eV_per_atom": 0.38, "unenhanced_sommerfeld_coefficient_mJ_per_K2_per_mol_of_atoms": 0.91, "density_g_per_cm3": 3.39, "volume_Å3_per_atom": 20.97, "magnetic_order": "none", "dimensions_of_bonding": 3, "is_polar": false, "nearest_neighbours_Å": {"Sc–S": 2.68, "Y–S": 2.74, "Ca–S": 2.77}, "neighbours": {"Ca1": "6 S at 2.83 Å [CaS₆ octahedron, angles 86 to 94°]", "Ca2": "6 S at 2.77 Å [CaS₆ octahedron, angles 86 to 94°]", "Y": "6 S (2 at 2.74 and 4 at 2.75 Å) [YS₆ octahedron]", "Sc": "6 S (2 at 2.68 and 4 at 2.69 Å) [ScS₆ octahedron]", "S1": "1 Sc at 2.68 Å, 2 Y at 2.75 Å and 3 Ca (2 at 2.77 and 1 at 2.83 Å)", "S2": "2 Sc at 2.69 Å, 1 Y at 2.74 Å and 3 Ca (1 at 2.77 and 2 at 2.83 Å)"}, "shortest_distances_of_other_pairs_Å": {"Ca–Ca": 3.87, "Y–Sc": 3.87, "Y–Y": 3.88, "Sc–Sc": 3.88, "Ca–Y": 3.92, "Ca–Sc": 3.92}, "lowest_mixture_of_other_formulas": [{"formula": "CaS", "space_group": "Fm-3m", "share_of_atoms": 0.375, "formation_energy_eV_per_atom": -2.461, "structure_is_from": "the Materials Project"}, {"formula": "CaY2S3", "space_group": "P-3m1", "share_of_atoms": 0.375, "formation_energy_eV_per_atom": -2.333, "structure_is_by_analogy": true}, {"formula": "ScS", "space_group": "P6_3/mmc", "share_of_atoms": 0.25, "formation_energy_eV_per_atom": -2.123, "structure_is_by_analogy": true}], "energy_above_that_mixture_meV_per_atom": 42}, "structure": {"cell": {"a": 6.706, "b": 3.878, "c": 6.827, "beta": 109.13}, "sites": [["Ca", "1a", 0, 0, 0], ["Ca", "1e", 0.5, 0.5, 0], ["Y", "1f", 0, 0.5, 0.5], ["Sc", "1g", 0.5, 0, 0.5], ["S", "2m", 0.2543, 0, 0.7411], ["S", "2n", 0.2616, 0.5, 0.264]], "relaxed_in": "r²SCAN", "before_relaxation": {"source": "a calculated one from the Alexandria database", "space_group": "P2/m", "cell": {"a": 6.721, "b": 3.889, "c": 6.854, "beta": 109.16}, "sites": [["Ca", "1a", 0, 0, 0], ["Ca", "1e", 0.5, 0.5, 0], ["Y", "1f", 0, 0.5, 0.5], ["Sc", "1g", 0.5, 0, 0.5], ["S", "2m", 0.2546, 0, 0.7411], ["S", "2n", 0.2619, 0.5, 0.2642]]}}, "notes_on_the_results": {"notes": ["The formation energy is relative to fcc Ca, hcp Y (ferromagnetic in r²SCAN, unlike the real metal; the moments lower that metal by about 40 meV per Y atom), hcp Sc (ferromagnetic in r²SCAN, unlike the real metal; the moments lower that metal by about 40 meV per Sc atom) and orthorhombic S₈.", "No lower state came from starting with parallel or opposed spins. The first, coarse run had moments, which died in the relaxation."]}, "run_times": {"relaxation_and_ground_state": ["The learned potential PET-MAD, first guess at the structure, which DFT may not use (8 atoms): 14 s on 4 vCPUs (AMD EPYC).", "r²SCAN single point, 8 runs (8 atoms): from 11 s (54 k-points, spin-polarised) to 38 s (200 k-points, spin-polarised, light settings) on 4 vCPUs (AMD EPYC), summing to 3.0 min.", "r²SCAN single point, 5 runs: from 7 s (8 atoms, 540 k-points) to 16 s (16 atoms, 120 k-points, spin-polarised, light settings) on 16 vCPUs (AMD EPYC), summing to 57 s.", "r²SCAN relaxation, 2 runs (8 atoms, 240 k-points, spin-polarised, 5 steps): 17 to 19 s each on 16 vCPUs (AMD EPYC).", "r²SCAN single point with band energies (8 atoms, 250 k-points, bands at 384 k-points): 14 s on 16 vCPUs (AMD EPYC).", "Together these used 41 vCPU-minutes."]}}